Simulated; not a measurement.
{"formula": "Rb2NaNiF6", "space_group": "I4/mmm", "property": "Bader charges", "method": {"name": "r²SCAN+U (U = 2.4 eV on Ni), with Bader's analysis of the density", "program": "our DFT code", "known_error": "In our tests on over 100 crystals, our DFT code's and VASP's mean charges of an element differed by 0.01 e in the median, and by about 0.3 e at most, in perchlorates, where our DFT code's match a calculation with all the electrons."}, "notes": ["Sites are numbered by element in the order of the structure's list, and are given only where an element's atoms differ by 0.05 e or more.", "A Bader charge is not an oxidation state: in a salt it's usually smaller, and in an alloy it also counts how the atoms share the space.", "Our own script averages the atoms' charges, and gives any maximum of the density on a bond between two like atoms of a non-metal or metalloid to those atoms.", "The remaining notes are on the crystal's structure and ground state.", "In our tests on five chlorides and bromides, the gap in r²SCAN with a U was up to 1.5 eV too narrow. We have tested no fluoride, whose gap may be several eV too narrow.", "r²SCAN+U can choose the wrong magnetic order, or give one to a crystal that really has none.", "With a U, an order of the d orbitals can distort a crystal far more than it really does."], "values": {"mean_charges_e": {"Rb": 0.91, "Na": 0.91, "Ni": 1.74, "F": -0.74}, "charges_of_unlike_sites_e": {"F1": -0.81, "F2": -0.71}, "mean_basin_volumes_Å3": {"Rb": 22.9, "Na": 7.9, "Ni": 7.0, "F": 14.0}}, "structure": {"cell": {"a": 5.827, "c": 8.525}, "sites": [["Rb", "4d", 0, 0.5, 0.25], ["Na", "2a", 0, 0, 0], ["Ni", "2b", 0, 0, 0.5], ["F", "4e", 0, 0, 0.2641], ["F", "8h", 0.2786, 0.2786, 0]], "relaxed_in": "r²SCAN+U (U = 2.4 eV on Ni)", "starting_structure": "a calculated one from the Materials Project"}, "ground_state": {"method": "r²SCAN+U", "program": "our DFT code", "energy_above_hull_meV_per_atom": 0, "magnetic_order": "ferromagnetic", "kind_of_order_is_decided_in_this_method": false}, "notes_on_the_results": {"notes": ["The remaining notes are on the crystal's structure and ground state.", "The starting structure has space group Fm-3m with 10 atoms in the primitive cell.", "The search for the ground state also went on from the structure and moments of another calculation of this crystal, which had ended lower than its usual starts, and whose times aren't counted here. That calculation began from its own structure, in space group P4/mmm, which may have been a measured one."]}, "run_times": {"this_property": ["Our DFT code, r²SCAN+U single point with Bader charges (10 atoms, 7×7×7 k-mesh, spin-polarised): 10 s on 16 vCPUs (Intel Xeon)."]}}